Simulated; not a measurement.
{"formula": "V2Pd2C", "space_group": "R-3m", "property": "Bader charges", "method": {"name": "r²SCAN, with Bader's analysis of the density", "program": "our DFT code", "known_error": "In our tests on over 100 crystals, our DFT code's and VASP's mean charges of an element differed by 0.01 e in the median, and by about 0.3 e at most, in perchlorates, where our DFT code's match a calculation with all the electrons."}, "notes": ["A Bader charge is not an oxidation state: in a salt it's usually smaller, and in an alloy it also counts how the atoms share the space.", "Our own script averages the atoms' charges, and gives any maximum of the density on a bond between two like atoms of a non-metal or metalloid to those atoms.", "Electrons between the atoms, as in an electride, count as an atom's unless the density has a maximum there."], "caution": "The crystal's structure or ground state is in some doubt; see the notes after the results.", "structure": {"cell": {"a": 2.855, "c": 26.259}, "sites": [["V", "6c", 0, 0, 0.3763], ["Pd", "6c", 0, 0, 0.1226], ["C", "3a", 0, 0, 0]], "relaxed_in": "r²SCAN", "starting_structure": "a calculated one, made by putting other elements into a structure from the Materials Project or the Crystallography Open Database and relaxing it with the learned potential PET-OMat"}, "values": {"mean_charges_e": {"V": 1.3, "Pd": -0.42, "C": -1.76}, "mean_basin_volumes_Å3": {"V": 9.0, "Pd": 16.9, "C": 9.9}}, "ground_state": {"method": "r²SCAN", "program": "our DFT code", "energy_above_hull_meV_per_atom": 33, "magnetic_order": "ferromagnetic", "kind_of_order_is_decided_in_this_method": false}, "notes_on_the_results": {"notes": ["The remaining notes are on the crystal's structure and ground state.", "The magnetic order is undecided, since the lowest states are too close to rank with confidence. DFT often gives a metal weak moments that the real one lacks, so this one's may not be real."]}, "run_times": {"this_property": ["Our DFT code, r²SCAN single point with Bader charges (5 atoms, 1,568 k-points, spin-polarised): 70 s on 4 vCPUs (AMD EPYC)."]}}